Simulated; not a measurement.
{"formula": "SrCaTeSe", "space_group": "R3m", "property": "Seebeck coefficient against doping and temperature", "of": {"carriers": "electrons"}, "method": {"name": "Boltzmann equation at a constant relaxation time, on r²SCAN's bands with spin–orbit coupling and without rVV10", "program": "The DFT code and BoltzTraP2 26.3.1", "known_error": "In our only tests with gaps over 1 eV in r²SCAN, on three oxides and TiCoSb, whose gaps reach 2.2 eV, it fell short of all 14 measured coefficients, typically by a third."}, "notes": ["Each mass is that of one parabolic band with as many electrons and the same conductivity or Seebeck coefficient.", "The values without an axis are for grains of all orientations side by side.", "While one sign of carrier conducts, the coefficient depends on how the relaxation time changes with energy, and not on its length. The second set of values has scattering in proportion to the density of states, which in doped crystals missed measurements by more, nearly always falling short, and sometimes had the wrong sign.", "The highest power factor is sought among the dopings of 10¹⁷ to 10²¹ per cm³ that give the coefficient the carriers' own sign, and leave the Fermi level within 0.5 eV of the gap.", "Doping only moves the Fermi level in the static crystal's bands, which is crude at 10²¹ per cm³. Phonon drag and polarons are left out, and whether the crystal can be so doped or so heated isn't calculated.", "The remaining notes are on the crystal's structure and ground state.", "The gap in r²SCAN+rVV10 is typically 20 to 30% too narrow, by our tests.", "With spin–orbit coupling a gap in r²SCAN+rVV10 is usually too narrow, so it needn't be nearer the real one than the gap without."], "structure": {"cell": {"a": 4.442, "c": 21.86}, "sites": [["Sr", "3a", 0, 0, 0], ["Ca", "3a", 0, 0, 0.4895], ["Te", "3a", 0, 0, 0.2401], ["Se", "3a", 0, 0, 0.7486]], "relaxed_in": "r²SCAN+rVV10", "starting_structure": "a calculated one from the Alexandria database"}, "values": {"net_doping_per_cm3": [1e+18, 1e+19, 1e+20, 1e+21], "seebeck_coefficient_microvolt_per_K": {"300 K": [-490, -294, -120, -30], "600 K": [-580, -382, -194, -60], "900 K": [-634, -436, -243, -87]}, "seebeck_coefficient_with_scattering_by_density_of_states_microvolt_per_K": {"300 K": [-444, -250, -87, -16], "600 K": [-533, -336, -152, -35], "900 K": [-584, -387, -196, -54]}, "seebeck_coefficient_by_axis_microvolt_per_K": {"a": {"300 K": [-490, -294, -120, -30], "600 K": [-580, -382, -194, -59], "900 K": [-633, -435, -243, -87]}, "c": {"300 K": [-490, -294, -120, -31], "600 K": [-580, -383, -194, -61], "900 K": [-634, -436, -243, -88]}}, "conductivity_over_relaxation_time_1e18_per_ohm_m_s": {"300 K": [0.073, 0.73, 7.2, 64], "600 K": [0.071, 0.71, 7.0, 63], "900 K": [0.069, 0.69, 6.8, 63]}, "conductivity_over_relaxation_time_by_axis_1e18_per_ohm_m_s": {"a": {"300 K": [0.073, 0.73, 7.2, 64], "600 K": [0.071, 0.71, 7.0, 63], "900 K": [0.069, 0.69, 6.8, 62]}, "c": {"300 K": [0.073, 0.73, 7.1, 64], "600 K": [0.07, 0.7, 6.9, 63], "900 K": [0.069, 0.68, 6.8, 63]}}, "undoped_seebeck_coefficient_microvolt_per_K": {"900 K": -389}, "undoped_seebeck_coefficient_with_scattering_by_density_of_states_microvolt_per_K": {"900 K": -42}, "undoped_seebeck_coefficient_by_axis_microvolt_per_K": {"a": {"900 K": -280}, "c": {"900 K": -667}}, "undoped_conductivity_over_relaxation_time_1e18_per_ohm_m_s": {"900 K": 9.3e-05}, "undoped_conductivity_over_relaxation_time_by_axis_1e18_per_ohm_m_s": {"a": {"900 K": 0.0001}, "c": {"900 K": 7.9e-05}}, "undoped_carriers_of_each_sign_per_cm3": {"900 K": 880000000000000.0}, "fermi_level_above_the_conduction_band_bottom_eV": {"300 K": [-0.08, -0.02, 0.07, 0.35], "600 K": [-0.22, -0.1, 0.04, 0.34], "900 K": [-0.38, -0.2, 0.0, 0.33]}, "conductivity_mass_in_electron_masses": {"300 K": [0.39, 0.39, 0.39, 0.44], "600 K": [0.4, 0.4, 0.4, 0.45], "900 K": [0.41, 0.41, 0.41, 0.45]}, "seebeck_mass_in_electron_masses": {"300 K": [0.97, 0.97, 0.98, 1.0], "600 K": [0.98, 0.98, 0.98, 1.0], "900 K": [0.99, 0.99, 0.99, 1.0]}, "highest_power_factor_over_relaxation_time_1e10_W_per_m_K2_s": {"300 K": 10, "600 K": 29, "900 K": 52}, "doping_at_that_power_factor_per_cm3": {"300 K": 8e+19, "600 K": 2e+20, "900 K": 4e+20}, "seebeck_coefficient_at_that_power_factor_microvolt_per_K": {"300 K": -135, "600 K": -134, "900 K": -135}, "gap_of_these_bands_eV": 1.8}, "ground_state": {"method": "r²SCAN+rVV10", "program": "dft", "energy_above_hull_meV_per_atom": 42, "magnetic_order": "none"}, "notes_on_the_results": {"notes": ["The bands have a gap of 1.80 eV, against a gap of 2.04 eV without spin–orbit coupling.", "Within 0.3 eV of their bottom, the conduction bands have minima at the zone-boundary point k = (0, 0.5, 1) (3 valleys). Here k is in the reciprocal axes of the conventional cell. Valleys with a barrier of under 15 meV between them count as one. Where two bands cross, the interpolation can make the crossing look like a valley.", "The sums count the calculated bands' states within 1.2 eV of the band edges, with BoltzTraP2's limit on the Fermi function's argument (fd._FD_XMAX) set to 60. For the second set, our script finds the mean squared velocity at each energy in bins of 0.005 meV, on up to eight randomly shifted k-meshes.", "BoltzTraP2 interpolated the bands from 220 k-points that symmetry leaves distinct, and misses further points near the edges by about 1 meV. As a check, the sums were repeated with those further points in the interpolation, with other random shifts. That changes the given tables of Seebeck coefficients and conductivities by 1% or less, with a coefficient's size taken as at least 86 μV/K and at most 500.", "The undoped values hang on the gap, and the coefficient above all on the assumption that electrons and holes have the same relaxation time. At 900 K they hold only for a perfect crystal, since a real one's defects can outnumber so few carriers. At 300 and 600 K so few carriers cross the gap that they aren't given."]}, "run_times": {"this_property": ["r²SCAN single point, 2 runs (4 atoms): 6 s (108 k-points) and 10 s (338 k-points) on 4 vCPUs (AMD EPYC).", "r²SCAN single point with band energies, 2 runs (4 atoms, 108 k-points): 8 s (bands at 8 k-points) and 13 s (bands at 69 k-points) on 4 vCPUs (AMD EPYC).", "r²SCAN+SOC single point with band energies (4 atoms, 108 k-points, bands at 42 k-points): 29 s on 4 vCPUs (Intel Xeon).", "r²SCAN+SOC single point with band energies, 2 runs (4 atoms, 108 k-points): 12 s (bands at 99 k-points) and 13 s (bands at 119 k-points) on 16 vCPUs (AMD EPYC).", "BoltzTraP2, band interpolation and Boltzmann transport, 2 runs (4 atoms, 8 bands): 15 s (220 irreducible k-points) and 20 s (260 irreducible k-points) on 4 vCPUs (AMD EPYC).", "BoltzTraP2, band interpolation and search for valleys (4 atoms, 8 bands, 220 irreducible k-points): 3 s on 4 vCPUs (AMD EPYC).", "Together these used 14 vCPU-minutes."]}}